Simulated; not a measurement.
{"formula": "ScTiRhPt", "space_group": "F-43m", "property": "optical response and colour of a metal", "method": {"name": "r²SCAN", "program": "dft", "known_error": "In our tests on 21 metals, its reflectance near 633 nm missed the measured one by 4 percentage points in the median, but by 19 to 28 in copper, TiN and AuAl₂, and in an earlier test by 38 in VN."}, "notes": ["The spectrum is that of independent particles, without local fields or spin–orbit coupling. The free electrons' damping isn't calculated, but taken as 0.1 eV. The transitions between bands are smeared by 0.1 eV, and their lifetimes, which would smooth peaks and dips, are left out.", "A reflectance is a flat surface's at normal incidence, and the colour is that of its mirror reflection in daylight. They and ε are means over polarisations. The film is free-standing and has that mean ε, and the sunlight is AM1.5G. The sphere is far smaller than the wavelength, and a value for a range is a mean over photon energy. The dip is the lowest clear local minimum from 390 to 750 nm, and its place is only rough.", "The lowest plasmon is taken as the first energy at which ε₁ rises through zero with an ε₂ under 2, or under 5 if that zero is sharp. The strongest peak of energy loss can lie far higher. Over 8 eV ε₁ often grazes zero, so the plasmon can be many eV wide, and another zero could have counted. Its energy hasn't been tested against measurement."], "structure": {"cell": {"a": 6.374}, "sites": [["Sc", "4a", 0, 0, 0], ["Ti", "4b", 0.5, 0.5, 0.5], ["Rh", "4c", 0.25, 0.25, 0.25], ["Pt", "4d", 0.75, 0.75, 0.75]], "relaxed_in": "r²SCAN", "starting_structure": "a calculated one from the Alexandria database"}, "values": {"unscreened_plasma_energy_of_free_electrons_eV": 5.69, "lowest_plasmon_eV": 12.18, "interband_onset_eV": null, "reflectance_percent": {"450 nm": 33, "550 nm": 31, "633 nm": 49, "650 nm": 53}, "permittivity_at_633_nm": {"ε1": -3.3, "ε2": 6.9}, "dip_in_reflectance": {"wavelength_nm": 510, "reflectance_percent": 30}, "interband_ε2": {"0.5 eV": 66, "0.75 eV": 38, "1 eV": 25, "1.25 eV": 15, "1.5 eV": 12, "2 eV": 6.4, "3 eV": 11, "5 eV": 11}, "plasmonic_quality_−ε1/ε2_at_633_nm": 0.47, "colour_CIELAB": {"L*": 65, "a*": 14, "b*": 2, "C*": 14}, "sunlight_absorbed_by_an_opaque_piece_percent": 39, "daylight_through_a_10_nm_film_percent": 52, "absorption_of_a_small_sphere_in_water_um2_per_um3": {"400 to 700 nm": 19, "700 to 1350 nm": 5.9}, "mean_interband_ε2_from_800_to_2500_nm": 28}, "ground_state": {"method": "r²SCAN", "program": "dft", "energy_above_hull_meV_per_atom": 117, "magnetic_order": "none"}, "notes_on_the_results": {"notes": ["The mean ε₁ first rises through zero at 2.13 eV, but with an ε₂ of 6.7 that is too damped to count as a plasmon. The lowest zero that is sharp, or has little loss, is the plasmon at 12.18 eV.", "Up to 8 eV, the mean ε₂ of the transitions between bands has a local peak of 21 at 3.7 eV. It is already over 1 at 0.3 eV, the lowest energy that is looked at, so no onset is given. A clear window, in which it stays under 1 just above the plasmon, is looked for only where the plasmon lies under 5 eV.", "Between 0.5 and 5 eV, a small sphere of it in water absorbs with its most prominent peak at 2.00 eV, where its cross-section for each volume is 31 μm² per μm³ and ε is −2.4 + 6.8i. By 5 eV that cross-section has risen further, to 47. The sphere's plasmon needs ε₁ near −3.5 and a small ε₂."]}, "run_times": {"this_property": ["r²SCAN single point with independent-particle optics (4 atoms, 1,024 k-points, 72 bands, k·p interpolation between the k-points): 42 s on 4 vCPUs (Intel Xeon)."]}}